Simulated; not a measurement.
{"formula": "Zn4TeSe3", "space_group": "P-43m", "property": "point defect", "of": {"defect": "Tb on Zn's site"}, "method": {"name": "r²SCAN+rVV10 supercell at one k-point, searched from several starting structures in PBEsol, corrected for its size, and set against HSE06's band edges, with the energies of the states that are stable or nearly so from a larger supercell of 96 atoms, with the 4f electrons of Tb held in the core, as many as Tb³⁺ has", "program": "VASP 6.6.1, with our DFT code for the band edges and the permittivity, and pydefect 0.10.1 for the correction", "known_error": "This sort of defect wasn't checked systematically, but donors' levels deeper than 0.1 eV were 0.4 eV from measured ones on average, and anion vacancies' 0.6 eV; any level at which the 4f shell of Tb gains or loses an electron is missing, and so is any charge that needs one; formation energies were 0.5 eV off for Schottky and Frenkel pairs, nearly all in halides, and a like calculation of neutral oxygen vacancies was 0.8 eV off; those tests had no larger supercell."}, "notes": ["Charges from +1 to −3 were calculated, in a supercell of 48 atoms whose images lie 10.0 Å apart. There, at one mean-value k-point, away from Γ, VASP relaxed 18 defect structures with PBEsol, and then, with r²SCAN+rVV10, the best at each charge that the defect held. A relaxation stops, often at its first step in the second functional, once it is predicted to gain under 4 meV more in the first or 8 meV in the second, and that gain is counted. One that runs out of steps may have up to 50 meV left. The size correction (after Kumagai and Oba) uses a static permittivity of 9.7.", "The 4f electrons of Tb are held in the core, so any band edge, level or trapping that they would bring is left out.", "Only the nearest neighbours are listed, so longer bonds may be left out.", "The remaining notes are on the crystal's structure and ground state.", "The gap in r²SCAN+rVV10 is typically 20 to 30% too narrow, by our tests.", "With spin–orbit coupling a gap in r²SCAN+rVV10 is usually too narrow, so it needn't be nearer the real one than the gap without."], "caution": "Some of these results are doubtful; see the notes after them.", "structure": {"cell": {"a": 5.754}, "sites": [["Zn", "4e", 0.2591, 0.2591, 0.2591], ["Te", "1a", 0, 0, 0], ["Se", "3c", 0, 0.5, 0.5]], "relaxed_in": "r²SCAN+rVV10", "starting_structure": "an ordered model of a disordered alloy, made by putting other elements into a structure from the Materials Project or the Crystallography Open Database and relaxing it with the learned potential PET-OMat"}, "values": {"host_band_gap_eV": 2.13, "stable_charges": [1, 0], "transition_levels": [{"charges": "+1/0", "above_valence_band_eV": 2.11, "below_conduction_band_eV": 0.02, "kind": "shallow donor"}], "formation_energy_with_fermi_level_at_valence_band_top_eV": {"+1": 0.28, "0": 2.38, "-1": 4.63}, "formation_energy_with_fermi_level_in_mid_gap_eV": 1.34, "growth_for_these_energies": {"favours_the_defect": "most", "chemical_potentials_from_elements_at_0_K_eV": {"Tb": -3.05, "Zn": 0.0}, "in_equilibrium_with": ["the phases into which the crystal would decompose, in its place", "elemental Zn", "solid ZnTe from the Materials Project", "solid Tb₂Se₃ from the Materials Project"]}}, "ground_state": {"method": "r²SCAN+rVV10", "program": "our DFT code", "energy_above_hull_meV_per_atom": 20, "magnetic_order": "none"}, "notes_on_the_results": {"notes": ["Aligned by the mean electrostatic potential, HSE06's valence-band top lies 0.30 eV below r²SCAN+rVV10's, and its conduction-band bottom 0.26 eV above r²SCAN+rVV10's, whose gap is 1.57 eV with the supercell's settings. These values leave out spin–orbit coupling, which narrows the ground state's gap by 0.17 eV. Unless it is said below, a deep level stays put while those edges move, so its depth changes by that edge's shift.", "With r²SCAN+rVV10, VASP also relaxed the states that are stable or nearly so in a larger supercell, of 96 atoms whose images lie 14.1 Å apart, and corrected them likewise. That changed their energies by −0.03 eV at +1, −0.08 eV at 0 and +0.03 eV at −1. The results include those changes, while the structures and any other state's energy are the first cell's. Counting from the valence-band top, the first cell alone gave (+1/0) shallow, about 0.021 eV from the conduction-band bottom by a hydrogen-like model.", "The level (+1/0) is shallow: no deeper state of its electron was found by a search that began in PBEsol, and a hydrogen-like model with a calculated band mass of 0.14 free-electron masses binds it by roughly 0.021 eV. No negative state was found to be stable in the gap (though the crossing (+1/−1) lies only 0.05 eV inside the conduction band).", "At a charge of +1, it has 3 Se at 2.70 Å and 1 Te at 2.92 Å, where Zn had 3 Se at 2.46 Å and 1 Te at 2.58 Å, and lies 0.4 Å off the site.", "At a charge of −1 it or the atoms near it can rearrange, but the best such structure that was found misses being stable by 0.12 eV where it comes nearest: it has 3 Se at 2.73 Å, 2 Zn at 3.01 Å and 1 Te at 3.01 Å, where Zn had 3 Se at 2.46 Å and 1 Te at 2.58 Å, and lies 0.4 Å off the site, and 2 Zn atoms have moved 0.8 Å towards the defect's site.", "These energies put the crystal 20 meV per atom above its competing phases of other formulas, which is within the functional's error, so it is taken as level with them, which narrows the chemical potentials' range or fixes them.", "With the Fermi level at the valence-band top, the formation energy is 7.78 eV at a charge of −2 and 10.96 eV at −3. By these runs those charges are never stable, and in a larger cell the defect may not keep them."]}, "run_times": {"this_property": ["Our DFT code, r²SCAN single point, 2 runs (8 atoms): 8 s (54 k-points) and 8 s (256 k-points) on 4 vCPUs (AMD EPYC).", "Our DFT code, r²SCAN single point with band energies, 3 runs (8 atoms): from 7 s (54 k-points, bands at 3 k-points) to 10 s (54 k-points, bands at 36 k-points) on 4 vCPUs (AMD EPYC), summing to 25 s.", "Our DFT code, HSE06 single point (8 atoms, 54 k-points): 17 s on 16 vCPUs (AMD EPYC).", "Our DFT code, r²SCAN DFPT Γ-point phonons, permittivity and Born charges with their ground state (8 atoms, 5×5×5 k-mesh, 7×7×7 k-mesh for the density and further k-points of its own for the field's response): 40 s on 16 vCPUs (AMD EPYC).", "pydefect, finite-size charge corrections, 27 runs: 2 to 4 s each on 4 vCPUs (AMD EPYC), summing to 68 s.", "Its runs, timed or not, include those on the perfect crystal, and any on an element, but not those behind its hull of competing phases."]}}